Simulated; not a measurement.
{"formula": "SrV2O6", "space_group": "C2/m", "property": "point defect", "of": {"defect": "Mo on V's site"}, "method": {"name": "r²SCAN supercell at one k-point, searched from several starting structures in PBEsol, relaxed in VASP, given its energies by single points in our DFT code, corrected for its size, and set against HSE06's band edges", "program": "VASP 6.6.1 for the supercells' structures, with our DFT code for their energies, our DFT code for the band edges and the permittivity, our DFT code for the search for higher spins, and pydefect 0.10.1 for the correction", "known_error": "Twenty donors' levels were 0.15 eV from measured ones on average, but the seven deeper than 0.1 eV were 0.4 off and the worst 1.4; formation energies were 0.5 eV off for Schottky and Frenkel pairs, nearly all in halides, and a like calculation of neutral oxygen vacancies was 0.8 eV off. All those tests but the oxygen vacancies' had VASP's energies for the supercells, and not our DFT code's. For those energies the cells weren't relaxed again in our DFT code, which would usually change the energies only slightly. A capture's relaxation and emission peak are more sensitive to that."}, "notes": ["Charges from +1 to −1 were calculated, in a supercell of 72 atoms whose images lie 9.8 Å apart. There, at one mean-value k-point, away from Γ, VASP relaxed eleven defect structures with PBEsol, and then, with r²SCAN, the best at each charge that the defect held. A relaxation stops, often at its first step in the second functional, once it is predicted to gain under 4 meV more in the first or 8 meV in the second, and that gain is counted. One that runs out of steps may have up to 50 meV left. The size correction (after Kumagai and Oba) uses a static permittivity of 9 to 32 by axis.", "The remaining notes are on the crystal's structure and ground state.", "In our tests on thirteen oxides of pentavalent V, the gap in r²SCAN was from 13% narrower than the measured one to 30% wider, and more often wider."], "caution": "Some of these results are doubtful; see the notes after them.", "structure": {"cell": {"a": 9.298, "b": 3.635, "c": 7.397, "beta": 109.35}, "sites": [["Sr", "2a", 0, 0, 0], ["V", "4i", 0.1858, 0, 0.6307], ["O", "4i", 0.0244, 0, 0.6794], ["O", "4i", 0.3019, 0, 0.4355], ["O", "4i", 0.3184, 0, 0.8488]], "relaxed_in": "r²SCAN", "starting_structure": "a calculated one from the Alexandria database"}, "values": {"host_band_gap_eV": 4.0, "stable_charges": null, "transition_levels": [{"charges": "+1/0", "above_valence_band_eV": 3.23, "below_conduction_band_eV": 0.77}], "formation_energy_with_fermi_level_at_valence_band_top_eV": {"+1": -2.54, "0": 0.69}, "formation_energy_with_fermi_level_in_mid_gap_eV": -0.54, "growth_for_these_energies": {"favours_the_defect": "most", "chemical_potentials_from_elements_at_0_K_eV": {"Mo": -4.8, "V": -5.49}, "in_equilibrium_with": ["the phases into which the crystal would decompose, in its place", "solid V₂O₅ from our own calculations", "solid Sr₂V₂O₇", "solid SrMoO₄ from the Materials Project", "solid SrV₆O₁₅ from the Materials Project"]}, "unpaired_electrons": {"+1": 0, "0": 1}, "capture_of_a_carrier": {"charge_before": 0, "captures": "hole", "zero_phonon_line_eV": 3.23, "relaxation_energy_eV": null, "mean_phonon_energy_meV": null, "huang_rhys_factor": null, "classical_barrier_to_nonradiative_capture_eV": null, "emission_peak_if_radiative_eV": null, "emission_width_at_300_K_eV": null}}, "ground_state": {"method": "r²SCAN", "program": "our DFT code", "energy_above_hull_meV_per_atom": 33, "magnetic_order": "none"}, "notes_on_the_results": {"notes": ["The perfect crystal gains by a distortion that a defect or a carrier set off in another calculation, so it is probably unstable at 0 K, and these numbers are for the undistorted form.", "Aligned by the mean electrostatic potential, HSE06's valence-band top lies 0.67 eV below r²SCAN's, and its conduction-band bottom 0.52 eV above r²SCAN's, whose gap is 2.80 eV with the supercell's settings. Unless it is said below, a deep level stays put while those edges move, so its depth changes by that edge's shift.", "The formation energies and levels are from single points in our DFT code with r²SCAN, at the same k-point, on the structures that VASP relaxed: the perfect cell's and the defect's at charges of +1, 0 and −1. The elements' energies are our DFT code's too, as the chemical potentials are. The structures, the spins, the orbitals that decide which states count and the relaxation that follows a capture are VASP's. So are r²SCAN's own gap and band edges above, and the energy by which the perfect crystal traps a carrier, which therefore compares only roughly with the energies here.", "At a charge of −1 the electron has a wide orbital made of the band's own states, so that electron's energy is counted from the conduction-band bottom, and moves with it from r²SCAN to HSE06.", "At a charge of +1, it has 4 O at 1.74 to 1.89 Å, where V had 4 O at 1.66 to 1.90 Å. At a charge of 0, with one unpaired electron and 48% of the atoms' spin on one V, it has 5 O at 1.73 to 2.09 Å, where V had 4 O at 1.66 to 1.90 Å. At a charge of −1, with two unpaired electrons and 51% of the atoms' spin on two V, it has 5 O at 1.73 to 2.05 Å, where V had 4 O at 1.66 to 1.90 Å.", "These energies put the crystal 29 meV per atom above its competing phases of other formulas, which is within the functional's error, so it is taken as level with them, which narrows the chemical potentials' range or fixes them.", "Where a closed shell's last filled and first empty orbitals lay close in energy and were at least partly localised, our DFT code relaxed it in r²SCAN both without spin and as a triplet. For the charge of −1, where they lay 0.03 eV apart, the triplet was then relaxed in VASP too, and there it lies 0.92 eV lower than the closed shell once the spread carriers have moved with the band edges (0.39 eV lower before), and so takes its place. No state with opposed spins and no net moment was sought.", "At a charge of 0 the defect can capture a hole from the valence-band top, which frees 3.23 eV. The energy that the atoms then give to phonons is too sensitive to the small forces that were left on the initial structure, so it isn't given, and nor is what follows from it. Any error in HSE06's gap passes into these energies. Transitions within Mo's own d or f shells weren't calculated. The hole is taken from its band's edge, though by this method it first traps itself in this crystal, by 0.70 eV, which would lower the zero-phonon line by as much.", "Where Mo has a partly filled d or f shell, its levels are less sure, since r²SCAN misplaces such a shell. At a charge of −1 the extra electrons spread widely from each of the search's usual starting structures that settled in PBEsol, whose conduction band lies too low. A DX centre isn't ruled out.", "This method gives each carrier all of its band edge's move from r²SCAN to HSE06, or none of it, though a carrier may really take a part. Carriers in a wide orbital are given all of it, which raises the calculated state by 0.5 eV at a charge of −1, and may be too much. So the energy at a charge of −1 turns on that, and isn't settled. That leaves the list of stable charges and the level (0/−1) unsettled.", "At a charge of −1, but for the move of the conduction-band bottom to HSE06's, electrons are bound hardly more deeply than in the perfect crystal, if at all, and may lie on the host. So that charge isn't counted. Whether a charge more negative than 0 is stable isn't known, since that turns on an energy that this method can't give.", "These numbers aren't settled, and are only for information. The charges that came out stable are +1, 0 and −1. With the Fermi level at the valence-band top, the formation energy came out at 4.50 eV at a charge of −1. Counted from the valence-band top, the runs put the level (0/−1) at 3.81 eV.", "O₂ is taken as no richer than at 1000 K and 1 bar, and all else is at 0 K. With the Fermi level less than 2.54 eV above the valence-band top its energy is below zero, so it would form until it had pushed the Fermi level back.", "Each charge's spin was chosen at a k-point that splits degenerate levels, and in PBEsol unless another came close there or a triplet was run as above, so a higher one may be the true one. Only the nearest neighbours are listed, so longer bonds may be left out. In such a compound of V, HSE06's gap may be too wide as well as too narrow, and the levels' depths err with it. The edges' error also passes into the formation energies of charged states, and of those with a shallow or localised carrier.", "The remaining notes are on the crystal's structure and ground state.", "The crystal lies 33 meV per atom above another structure of this formula, a measured one (COD 1540209) in space group Pnma."]}, "run_times": {"this_property": ["Our DFT code, r²SCAN single point (9 atoms, 100 k-points): 10 s on 4 vCPUs (Intel Xeon).", "Our DFT code, HSE06 single point with band energies (9 atoms, 100 k-points, bands at 2 k-points): 44 s on 16 vCPUs (AMD EPYC).", "Our DFT code, r²SCAN single point with band energies (9 atoms, 192 k-points, bands at 4 k-points): 12 s on 4 vCPUs (Intel Xeon).", "Our DFT code, r²SCAN DFPT Γ-point phonons, permittivity and Born charges with their ground state (9 atoms, 120 k-points, further k-points of its own for the field's response): 17 s on 16 vCPUs (AMD EPYC).", "pydefect, finite-size charge corrections, 14 runs: 2 to 3 s each on 4 vCPUs, summing to 29 s.", "Our DFT code, r²SCAN relaxation of a supercell's atoms, to compare its spins, 2 runs (72 atoms, 1 k-point): 3.5 min (5 steps) and 12 min (spin-polarised, 8 steps) on 4 vCPUs (Intel Xeon).", "Our DFT code, r²SCAN single point, 4 runs (72 atoms, 1 k-point): from 13 s (charged cell) to 1.7 min (spin-polarised) on 4 vCPUs (Intel Xeon), summing to 4.0 min.", "Its runs, timed or not, include those on the perfect crystal, and any on an element, but not those behind its hull of competing phases."]}}